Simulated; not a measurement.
{"formula": "Li8TaNb7O24", "space_group": "R3", "property": "point defect", "of": {"defect": "Ta vacancy"}, "method": {"name": "DD-RSH-CAM supercell at one k-point, with the atoms relaxed from where r²SCAN left them after a search in PBEsol, and corrected for its size, with r²SCAN's changes of energy in a larger supercell of 160 atoms", "program": "VASP 6.6.1, with our DFT code for the band gap and the permittivities, and pydefect 0.10.1 for the correction", "known_error": "This sort of defect wasn't checked systematically, but donors' levels deeper than 0.1 eV were 0.4 eV from measured ones on average, and anion vacancies' 0.2 eV; those tests had no larger supercell and no relaxation in the hybrid."}, "notes": ["Charges from +3 to −5 were calculated, in a supercell of 80 atoms whose images lie 10.3 Å apart. There, at one mean-value k-point, away from Γ, VASP relaxed 72 defect structures with PBEsol, and then, with r²SCAN, the best at each charge that the defect held. A relaxation stops, often at its first step in the second functional, once it is predicted to gain under 4 meV more in the first or 8 meV in the second, and that gain is counted. One that runs out of steps may have up to 50 meV left. The size correction (after Kumagai and Oba) uses a static permittivity of 25 to 40 by axis.", "But for a few atoms, the crystal's cell is nearly 4 copies of a smaller one. The smaller cell's bands and phonon branches are folded into this one's zone, so a gap may be direct, or a state or mode lie at Γ, only by that folding.", "Each charge's spin was chosen at a k-point that splits degenerate levels, and in PBEsol unless another came close there, so a higher one may be the true one. Only the nearest neighbours are listed, so longer bonds may be left out.", "The remaining notes are on the crystal's structure and ground state.", "In a wide-gap oxide of Ti, V, Nb, Ta, Mo or W, the gap in r²SCAN is typically 0 to 15% below the measured edge of absorption, by our tests."], "caution": "Some of these results are doubtful; see the notes after them.", "structure": {"cell": {"a": 10.274, "c": 13.874}, "sites": [["Li", "3a", 0, 0, 0], ["Li", "3a", 0, 0, 0.4978], ["Li", "9b", 0.0001, 0.4999, 0.4984], ["Li", "9b", 0.1666, 0.8326, 0.3323], ["Ta", "3a", 0, 0, 0.7836], ["Nb", "3a", 0, 0, 0.2802], ["Nb", "9b", 0.0021, 0.5017, 0.281], ["Nb", "9b", 0.1666, 0.8334, 0.1135], ["O", "9b", 0.0222, 0.1717, 0.2171], ["O", "9b", 0.022, 0.3508, 0.7168], ["O", "9b", 0.0225, 0.6721, 0.2174], ["O", "9b", 0.0237, 0.8515, 0.7173], ["O", "9b", 0.1494, 0.4777, 0.217], ["O", "9b", 0.1497, 0.6719, 0.7173], ["O", "9b", 0.1616, 0.0185, 0.8834], ["O", "9b", 0.1615, 0.1445, 0.3839]], "relaxed_in": "r²SCAN", "starting_structure": "an ordered model of a disordered alloy, made by putting other elements into a structure from the Materials Project or the Crystallography Open Database and relaxing it with the learned potential PET-OMat"}, "values": {"host_band_gap_eV": 6.21, "stable_charges": [3, 0, -1, -5], "further_charges_may_be_stable": true, "transition_levels": [{"charges": "+3/0", "above_valence_band_eV": 2.33, "below_conduction_band_eV": 3.88}, {"charges": "0/-1", "above_valence_band_eV": 3.06, "below_conduction_band_eV": 3.14}, {"charges": "-1/-5", "above_valence_band_eV": 3.15, "below_conduction_band_eV": 3.06}]}, "ground_state": {"method": "r²SCAN", "program": "our DFT code", "energy_above_hull_meV_per_atom": 0, "magnetic_order": "none"}, "notes_on_the_results": {"notes": ["VASP then relaxed the perfect cell and ten of the defect's structures in DD-RSH-CAM, on the same lattice. The perfect cell's atoms moved by up to 0.04 Å, which gained 0.43 eV, and the defect's structures were given the same moves beforehand. The valence-band top is the perfect cell's highest level, moved by r²SCAN's step from its k-point to the true top. The gap of 6.21 eV is DD-RSH-CAM's by our DFT code on r²SCAN's structure, plus the 0.12 eV by which relaxing widened it at the cell's k-point. These values leave out spin–orbit coupling, which narrows the ground state's gap by 0.05 eV. DD-RSH-CAM's share of exact exchange falls from 100% at short range to 20% at long range, which is the inverse of the crystal's electronic permittivity, and is half way between at 0.3 Å. Where a band edge is made of d levels whose shell isn't full, DD-RSH-CAM's gap can be far too wide: by 1 to 3 eV in the monoxides from MnO to NiO (Liu et al., 2020, J. Phys.: Condens. Matter 32, 015502). In our tests it is 0.7 eV too wide in TiO₂, whose shell is empty, and in LiCoO₂, whose cobalt has no moment, it is 6.5 eV where HSE06 gives 4.2.", "A hybrid can put a charge's structures and spins in another order than r²SCAN does, and tends to favour bonds between anions. So any other one that r²SCAN had relaxed was to be repeated too, if by r²SCAN's differences of energy it would come within 0.5 eV of being stable in DD-RSH-CAM, or within 0.8 eV where it has more such bonds than r²SCAN's choice. That added four relaxations, at a charge of +3, +1 and −1, but none of them changes the stable states. These states were compared only in the first supercell.", "With r²SCAN, VASP also relaxed the states that are stable or nearly so in a larger supercell, of 160 atoms whose images lie 12.7 Å apart, and corrected them likewise. That changed their energies by +0.37 eV at +3, +0.25 eV at +2, +0.07 eV at +1, 0.00 eV at 0, +0.06 eV at −1, +0.04 eV at −2, −0.02 eV at −3, +0.05 eV at −4 and +0.11 eV at −5. DD-RSH-CAM wasn't run in that cell, and its energies at those charges are given the same changes. A still larger cell might move a level by up to as much again, either way.", "As the Fermi level rises through the gap, the defect's charge goes from +3 to 0, then −1, then −5. (+3/0) lies 2.33 eV above the valence-band top and 3.88 eV below the conduction-band bottom. It takes more than one electron at once (negative U), and there the charge +2 lies 0.25 eV higher and +1 lies 0.10 eV higher. (0/−1) lies 3.06 eV above the valence-band top and 3.14 eV below the conduction-band bottom. (−1/−5) lies 3.15 eV above the valence-band top and 3.06 eV below the conduction-band bottom. It takes more than one electron at once (negative U), and there the charge −2 lies 0.40 eV higher, −3 lies 1.02 eV higher and −4 lies 0.48 eV higher.", "Counting from the valence-band top, the study from r²SCAN's energies, in HSE06's gap of 5.0 eV, has (+3/+2) at 1.30 eV; (+2/0) at 1.45 eV; (0/−5) at 2.41 eV. That puts (+3/+2) 3.74 eV, (+2/0) 3.59 eV and (0/−5) 2.62 eV below HSE06's conduction-band bottom.", "At a charge of −5, one Li atom nearby moves 1.4 Å towards the site, and then has 4 O at 1.80 to 2.03 Å, while 2 other Li atoms move 1.4 Å towards the site. At a charge of −1, with two unpaired electrons and 97% of the atoms' spin on two O, one O atom nearby moves 1.0 Å towards the site, and then has 1 O at 1.19 Å, while one other O atom moves 0.8 Å towards the site. At a charge of 0, with one unpaired electron and 84% of the atoms' spin on two O, one O atom nearby moves 1.9 Å, into the empty site, and then has 2 O at 1.28 to 1.34 Å. At a charge of +3, with two unpaired electrons and 80% of the atoms' spin on three O, one O atom nearby moves 1.9 Å, and then has 1 O at 1.32 Å, while one other O atom moves 1.8 Å, and 5 atoms have between them formed 3 O–O bonds of 1.26 to 1.38 Å.", "The defect's own relaxation in DD-RSH-CAM gained 0.15 eV at +3, 0.38 eV at +2, 0.15 eV at +1, 0.12 eV at 0, 0.10 eV at −1, 0.08 eV at −2, 0.09 eV at −3, 0.13 eV at −4 and 0.54 eV at −5.", "At a charge of 0 the defect can capture an electron from the conduction-band bottom, which frees 3.14 eV. Its luminescence isn't settled, since with the atoms held the charge of −1 didn't stay on the defect, so these numbers are only for information. The atoms then move, and give 2.83 eV to phonons, so the emission peaks at 0.31 eV. Of that relaxation, 0.28 eV is the correction for the cell's size, mostly for the ions' polarisation beyond it. The motion and its forces are only those within the cell. By the forces that set off that motion, the phonons' mean energy is 24 meV, and so the Huang–Rhys factor is 119. That makes the band 0.61 eV wide at half its height in the cold, and 0.93 eV at 300 K. The two states' parabolas cross 0.01 eV up, which is the classical barrier to capture without light. Any error in DD-RSH-CAM's gap passes into these energies.", "At a charge of +1 at least one starting structure didn't settle, or rearranged the whole cell, and is left out. At a charge of −3 or above, the vacancy's holes can bond the anions around it in many ways. So further starting structures brought those anions together, or moved one towards the empty site. The most promising new structures, if any, were also relaxed in r²SCAN, and count where it finds them clearly lower. A still lower one isn't ruled out. At a charge of −5 the correction for the cell's size is 2.2 eV. It takes the charge as a point, and hasn't been tested here at so high a charge, so what rests on that state is less sure than usual.", "The study in r²SCAN has these doubts, which the hybrid hasn't tested. With the Fermi level at the valence-band top, Nb on Ta's site and a distant vacancy of Nb together cost 2.5 eV less, so there this vacancy may turn into such a pair. With the Fermi level at the conduction-band bottom, Li on Ta's site and a distant vacancy of Li together may cost less, so there this vacancy may turn into such a pair.", "Separate calculations, on this crystal or similar ones, suggest that, at a charge of −2, −3, −4 or −5, the vacancy may have a lower structure than this search found, in which an atom of another element has left its own site for the empty one. So a level may be off by some tenths of an eV. The values and notes are for the structures that were found, which may persist behind a barrier that wasn't calculated."]}, "run_times": {"this_property": ["Our DFT code, r²SCAN DFPT permittivity and Born charges with their ground state (40 atoms, 3×3×3 k-mesh, further k-points of its own for the field's response): 30 s on 16 vCPUs (AMD EPYC).", "Our DFT code, RPA@r²SCAN dielectric matrix at one q-point with its ground state (40 atoms, 1 k-point, 1,764 empty bands, 150 eV screening cutoff): 48 s on 16 vCPUs (AMD EPYC).", "Our DFT code, DD-RSH-CAM single point (40 atoms, 3×3×3 k-mesh): 2.4 min on 16 vCPUs (AMD EPYC).", "Our DFT code, DD-RSH-CAM's screened stand-in single point with band energies (40 atoms, 3×3×3 k-mesh, bands at 6 k-points): 6.2 min on 16 vCPUs (AMD EPYC).", "Our DFT code, HSE06 single point with band energies (40 atoms, 3×3×3 k-mesh, bands at 6 k-points): 4.4 min on 16 vCPUs (AMD EPYC).", "Our DFT code, r²SCAN single point with band energies (40 atoms, 54 k-points, bands at 4 k-points): 17 s on 16 vCPUs (AMD EPYC).", "Our DFT code, r²SCAN DFPT Γ-point phonons, permittivity and Born charges with their ground state (40 atoms, 3×3×3 k-mesh, further k-points of its own for the field's response): 2.0 min on 16 vCPUs (AMD EPYC).", "pydefect, finite-size charge corrections, 109 runs: 2 to 5 s each on 4 vCPUs, summing to 4.7 min.", "Its runs, timed or not, include those on the perfect crystal, and the semilocal search for the defect's structures."]}}